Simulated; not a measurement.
{"formula": "PbS", "space_group": "Fm-3m", "property": "a structure, formation energy and energy above competing phases from up to four learned potentials", "method": {"name": "a look by learned potentials, starting from the crystal as relaxed in r²SCAN+rVV10", "program": "UPET 0.3.1; MACE 0.3.16; ASE 3.30", "run_in": "the learned potential PET-MAD", "as_run": ["Learned potentials relaxed the crystal again, with its symmetry kept, so the structure and all values here come from their relaxations and not from DFT's. They give no moments and no gap. This is PET-MAD's structure."], "in_general": "Up to four learned potentials, and not DFT, relax the crystal, its elements and its likeliest competing phases: PET-MAD 1.6 and PET-OMATPES, which learned r²SCAN, and PET-OMat and MACE-MPA-0, which learned PBE. The first that suits it gives the values. None has dispersion or tells magnetic orders apart. For nine in ten dense, nonmagnetic crystals, volume was within 1% of r²SCAN's, and energy above competing phases within 25 meV per atom. ASE relaxes each structure, and our own scripts compare their energies. A gas is taken as a solid, with a fixed correction to r²SCAN's gas in the potentials that learned that functional."}, "notes": ["potential | learned from | space group | volume (Å³ per atom) | formation energy (eV per atom) | height above the lowest mixture (meV per atom)", "Fixed settings of the potentials' relaxations of a crystal and its competing phases, unless a run says otherwise: BFGS moves the atoms and the cell together, in steps of up to 0.15 Å, until the forces are under 0.003 eV/Å or ten energies in a row lie within 0.04 meV per atom. It stops after 300 steps, or fewer in a cell of over 20 atoms, and has then settled only if its energy moved by under 2 meV per atom in the last fifth of those steps."], "structure": {"cell": {"a": 5.941}, "sites": [["Pb", "4a", 0, 0, 0], ["S", "4b", 0.5, 0.5, 0.5]], "relaxed_in": "r²SCAN+rVV10", "starting_structure": "a measured one from the Crystallography Open Database"}, "values": {"volume_in_a_learned_potential_at_its_own_relaxed_structure_in_Å³_per_atom": 26.76, "formation_energy_in_a_learned_potential_at_its_own_relaxed_structures_in_eV_per_atom": -0.679, "energy_above_competing_phases_in_a_learned_potential_at_its_own_relaxed_structures_in_meV_per_atom": -386}, "notes_on_the_results": {"notes": ["Learned potentials relaxed the crystal again, with its symmetry kept, so the structure and all values here come from their relaxations and not from DFT's. They give no moments and no gap. This is PET-MAD's structure.", "Relaxed PbS: space group Fm-3m, 2 atoms in the primitive cell, 26.76 Å³ per atom, 7.42 g/cm³", "{\"group\": \"Fm-3m\", \"cell\": {\"a\": 5.982}, \"sites\": [[\"Pb\", \"4a\", 0, 0, 0], [\"S\", \"4b\", 0.5, 0.5, 0.5]]}", "Neighbours: Pb has 6 S at 2.99 Å [PbS₆ octahedron]. S has 6 Pb at 2.99 Å.", "PET-MAD | r²SCAN | Fm-3m | 26.76 | −0.679 | −386", "PET-OMATPES | r²SCAN | Fm-3m | 26.67 | −0.656 | −360", "PET-OMat | PBE | Fm-3m | 27.04 | −0.541 | −316", "MACE-MPA-0 | PBE | Fm-3m | 27.26 | −0.535 | −313", "Each potential's energies are on its own scale. It relaxed the elements too, and the listed phase that was likeliest to compete: one compound of another formula. In PET-MAD the energy above these competing phases is −386 meV per atom, which is the height above the mixture.", "In each potential, the lowest mixture is 75% PbS₂ (from the Materials Project, space group I4/mcm) and 25% elemental Pb (space group Fm-3m), by atoms.", "Relaxing the crystal took 2 steps in PET-MAD, 2 steps in PET-OMATPES (from PET-MAD's result), 3 steps in PET-OMat and 3 steps in MACE-MPA-0."]}, "run_times": {"this_calculation": ["The learned potentials MACE-MPA-0, PET-MAD, PET-OMat and PET-OMATPES, relaxation in each, 9 runs: from 14 s (2 atoms) to 1.9 min (32 atoms) on 4 vCPUs (AMD EPYC), summing to 4.9 min."]}}